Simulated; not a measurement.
{"film": "amorphous In–Zn oxide (In:Zn = 1:5)", "defect": "one added H", "method": "Plane-wave PAW DFT in VASP 6.6.1, with the potentials In_d, Ga_d_GW, Zn, O and H, at 450 eV, in a periodic amorphous cell of about 72 metal atoms, made self-consistent at the one k-point (¼, ¼, ¼). Each run begins with a rough one in PBEsol, which in a charged cell gives a BRMIX warning, as it starts from neutral atoms. Every run is a single point at a structure that r²SCAN relaxed in our DFT code, in a cell that a learned potential had quenched. A defect's structure is a minimum from a search about one site. It needn't be the lowest there, nor its charge the stable one. The cell has one defect for about 100 O, and a uniform background cancels any charge. Its O are matched to the perfect film's by the least movement, which also names any vacant site, and a distance from the defect is from the nearest of that site and its H. r²SCAN and LAK are meta-GGAs, and HSE06 is a screened hybrid. A shift is a core electron's binding energy, as XPS sees it, less its element's mean in the perfect cell. An initial-state shift has no hole, and is that of the depth of r²SCAN's 1s level, for the metals too. A shift with the hole comes from the cost in total energy of taking an electron from one atom's O 1s, In 3d, Ga 2p or Zn 2p shell and out of the cell, while the valence electrons relax, without spin, and the atoms and the other core electrons are held. That cost less the 1s level's depth is set against its mean over eight O, or two atoms of that metal, drawn at random from the perfect cell, and the difference is added to the initial-state shift. A defect's cell is aligned with the perfect one on the levels of the half of the atoms that lie furthest from the defect. The atoms described are any hydroxyl's O, the nearest metal to any H on metal and, where electrons are trapped, the nearby metal or pair of metals whose spheres gain most s electrons in r²SCAN. Beside an H, those must also match the metals that hold the electrons in our DFT code. If that leaves no O or no metal, the most changed one is added, which is that within 4 Å whose 1s level the defect moves most, up or down. In, Ga and Zn count as bonded to O within 2.65, 2.35 and 2.5 Å, and to H within 2.45, 2.2 and 2.25, and H to O within 1.3.", "film's_making": "The film is modelled by 6 cubic, periodic and stoichiometric cells of 150 atoms, with no surface and no hydrogen of their own. A learned potential cooled each from a melt, at 30 K/ps from 1,900 to 700 K, at no pressure. Most compositions were cooled more slowly, but those like this one then tend to crystallise. 2 more of this film's cells were dropped for beginning to crystallise. r²SCAN relaxed the cells to zero pressure, though a cube keeps a shear stress of about 1 GPa, and aged them: it put a vacancy (neutral, and +2) or a proton at each O, or a hydride beside each metal atom, relaxed, undid that and relaxed again, and kept any form that was over 0.04 eV lower with no O–O or metal–metal bond. A wider search can still find lower ones. A sputtered or ALD film isn't made so, and its structure may differ.", "known_errors": "An initial-state shift can have the wrong sign beside a defect: in our first 450 or so defects, r²SCAN's hole added 0.4 to 1.0 eV at a hydroxyl, and took 0.3 to 1.0 eV from a metal with trapped electrons, 0.2 ± 0.1 from a hydride's metal and 0.1 ± 0.2 from an O beside a vacancy. Beside a charged defect that was alone, with no free carriers, the shifts would be roughly 0.2 eV higher for each positive charge and lower for each negative one, which can be 100% of them, and that isn't added. The few drawn atoms leave the zero of the shifts with a hole unsure by about 0.04 eV, or 8% of a shift of 0.5 eV. In five defects' cells, a cutoff of 600 eV or four k-points moved r²SCAN's shifts by at most 0.01 eV, or 2% of their mean size. Between gases, such shifts were within about 5% of those of PySCF with all electrons, though each metal had only two or three gases. No larger cell was tried, and no second code has repeated a film.", "lab_check": "Against hydroxyls' measured O 1s shifts in eight crystalline hydroxides and oxyhydroxides, r²SCAN's were 14% (0.16 eV) off on average, mostly too small, which passes our bar of 25%. LAK's and HSE06's were 12% off. In amorphous InGaZnO₄, ZnGa₂O₄ and ZnAl₂O₄, seven separations of O 1s from a metal's line, less the same in that metal's own oxide, were 92% (0.23 eV) off in r²SCAN, which misses that bar, though the sources themselves scatter by 0.1 to 0.3 eV. The shifts of metal–metal bonds in GaSe and InSe had the right sign and were 33% too small, but are too few for a test. No shift at a vacancy or a hydride was checked.", "series": "XPS shifts: added H atoms in amorphous In–Zn oxide (In:Zn = 1:5)", "cell": {"name": "cell 3, site 128", "atoms_with_no_defect": "In12 Zn60 O78", "side_Å": 12.24, "film's_density_g/cm³": 5.92}, "charge": "−1", "hydrogen_is": "H on metal", "atoms_within_4_Å_of_the_defect_or_described_below,_by_their_numbers_in_this_cell,_xyz_in_Å": "H 150: 0.00 0.00 0.00; In 11: -0.36 -1.74 0.30; Zn 46: 1.20 1.14 -0.74; O 105: 1.79 -0.36 -1.77; O 72: 1.93 1.26 1.09; O 98: -0.18 2.41 -0.92; O 140: -2.35 -0.99 -0.61; O 86: -0.41 -1.11 2.35; Zn 31: 2.44 -0.62 1.21; Zn 61: 0.42 2.08 1.92; Zn 56: 0.33 -0.96 -2.81; O 147: -1.57 1.83 1.79; Zn 23: -2.02 2.27 -0.04; O 128: 1.74 -2.40 0.65; O 100: -0.41 -2.55 -1.71; Zn 69: -1.96 0.09 2.53; O 109: -0.98 0.44 -3.13; Zn 47: -2.60 0.12 -2.14; Zn 19: 0.97 -0.32 3.61; Zn 67: -0.75 2.43 -2.82; Zn 63: -2.33 -2.89 -1.24; O 136: -1.97 -3.38 0.75; O 107: 3.94 -0.64 -0.09; O 134: -2.87 2.15 -1.77", "about_this_form": ["This form came from a search for H on metal, which usually isn't the lowest at this charge: in r²SCAN a hydroxyl beside a metal–metal bond is often lower."], "atoms": [{"line": "O 1s of atom 86", "is": "the most changed O within 4 Å", "neighbours_(and_how_many_O_each_metal_has)": "Zn at 1.93 Å (4 O), Zn at 1.97 Å (4 O), Zn at 2.03 Å (4 O), In at 2.14 Å (5 O)", "from_the_defect_Å": 2.63, "in_the_perfect_film": "Zn at 1.99 Å (4 O), Zn at 2.00 Å (4 O), Zn at 2.06 Å (4 O), In at 2.08 Å (5 O)", "moved_from_there_Å": 0.19, "initial-state_shift_in_r²SCAN_eV": -0.22, "of_which_the_change_from_the_perfect_film_eV": -0.49, "shift_with_the_hole_eV": {"r²SCAN": -0.22, "LAK": -0.22, "HSE06": -0.24}}, {"line": "In 3d of atom 11", "is": "the nearest metal to an H on metal", "neighbours": "O at 2.14, 2.17, 2.23, 2.31 and 2.34 Å; H at 1.81 Å; nearest metal Zn at 2.75 Å", "from_the_defect_Å": 1.81, "in_the_perfect_film": "O at 2.08, 2.11, 2.16, 2.23 and 2.28 Å; nearest metal Zn at 2.70 Å", "moved_from_there_Å": 0.24, "initial-state_shift_in_r²SCAN_eV": -0.23, "of_which_the_change_from_the_perfect_film_eV": -0.62, "shift_with_the_hole_eV": {"r²SCAN": -0.45, "LAK": -0.46, "HSE06": -0.45}}], "other_atoms_within_4_Å": {"columns": "the atom (and its neighbours), its distance from the defect in Å, its initial-state shift in r²SCAN, and the change in that from the perfect film, in eV", "rows": ["Zn 46 (4 O and 1 H, was 4 O) 1.81 -0.38 -0.05", "O 105 (InZn2) 2.54 -0.71 -0.29", "O 72 (InZn3) 2.56 -0.22 -0.15", "O 98 (InZn3) 2.59 -0.34 -0.15", "O 140 (InZn3) 2.62 -0.51 -0.48", "Zn 31 (4 O) 2.79 -0.17 -0.01", "Zn 61 (4 O) 2.87 -0.23 0.00", "Zn 56 (4 O) 2.99 -0.28 -0.05", "O 147 (InZn3) 3.00 0.09 0.00", "Zn 23 (4 O) 3.04 0.04 0.00", "O 128 (In2Zn2) 3.04 -0.02 -0.23", "O 100 (InZn3) 3.10 -0.26 -0.29", "Zn 69 (4 O) 3.20 -0.36 -0.05", "O 109 (Zn4) 3.31 0.02 -0.01", "Zn 47 (4 O) 3.37 -0.29 -0.16", "Zn 19 (4 O) 3.75 -0.21 -0.10", "Zn 67 (5 O) 3.79 0.04 0.02", "Zn 63 (4 O) 3.92 0.18 -0.33", "O 136 (InZn3) 3.98 -0.07 -0.16", "O 107 (In2Zn2) 3.99 -0.15 -0.11", "O 134 (InZn4) 4.00 0.05 -0.01"]}, "initial-state_shifts_in_r²SCAN_of_the_cell's_78_O": {"mean_change_from_the_perfect_film_of_the_12_within_4_Å_eV": -0.2, "greatest_eV": {"here": 0.75, "at_the_same_sites_in_the_perfect_film": 0.75}, "number_over_+0.8_eV": {"here": 0, "at_the_same_sites_in_the_perfect_film": 0}}, "rough_addition_to_the_shifts_beside_the_defect_if_it_were_alone,_with_no_background_or_free_carriers,_as_a_point_charge_in_the_film's_calculated_static_permittivity_eV": -0.23, "mean_seconds_for_one_hole_on_16_vCPUs,_with_the_last_two_starting_from_r²SCAN's_orbitals": {"the start in PBEsol": 188, "r²SCAN": 298, "LAK": 451, "HSE06": 2276}, "run_times": ["r²SCAN ground state, with core levels and field gradients, in VASP, 2 runs (150 to 151 atoms): 383 to 505 s each on 16 vCPUs (AMD EPYC).", "single points with a core hole in r²SCAN, then LAK, then HSE06, in VASP, 2 runs (151 atoms): 2,910 to 3,521 s each on 16 vCPUs (AMD EPYC).", "LAK ground state, with core levels and field gradients, in VASP (151 atoms): 454 s on 16 vCPUs (Intel Xeon).", "HSE06 ground state, with core levels and field gradients, in VASP (151 atoms): 1,895 s on 16 vCPUs (AMD EPYC)."]}